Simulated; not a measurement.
{"formula": "C11H9CuN2O6P", "space_group": "P-1", "property": "relaxed structure and formation energy", "method": {"name": "r²SCAN+rVV10", "program": "dft", "known_error": "On molecular and organic crystals with hydrogen in our tests, none with a Hubbard U, it put 14 formation energies 0.1 eV per atom below their measured enthalpies, and made volumes 5% too small, on average. Its competing phases and elements may have used one too. Put on one zero, their energies agreed within 0.13 meV per atom in nine of ten, but about one magnetic run in fifty ended in another state."}, "notes": ["The hull is built from a list of measured and predicted phases of these elements, in the same method. Most of those were relaxed by a learned potential and then loosely by DFT, which in a few left the potential's cell as it was.", "In our tests the cohesive energies of 22 transition metals missed by 0.4 eV per atom on average, and a compound carries its elements' errors in proportion.", "The formation energy leaves out zero-point energy, which matters with so much hydrogen.", "An organic compound can lie far above the hull and still keep, since its bonds change only over high barriers.", "The groups are judged by their atoms' distances, and leave out bonds to metals.", "A label such as N1 counts that element's sites, in the structure's order.", "The formation energy is relative to N₂ molecules, H₂ molecules, fcc Cu, graphite, black P (measured enthalpies usually start from red P or else from white P, which lies higher) and O₂ molecules.", "Our list of phases has no other structure of this formula, so none was compared.", "r²SCAN binds monovalent Cu in oxides too weakly against divalent Cu and the metal, by about 0.1 eV for each Cu atom in our test against measurement. So it makes Cu₂O unstable against CuO and Cu, though the real one is stable.", "Without a U, the gap in r²SCAN+rVV10 of a compound with moments on an open d shell can be several times too narrow.", "r²SCAN+rVV10 can choose the wrong magnetic order, or give one to a crystal that really has none."], "caution": "Some of these results are doubtful; see the notes after them.", "structure": {"cell": {"a": 8.157, "b": 8.626, "c": 9.327, "alpha": 102.76, "beta": 104.67, "gamma": 105.66}, "sites": [["N", "2i", 0.061, 0.4647, 0.2823], ["N", "2i", 0.2717, 0.3644, 0.4666], ["H", "2i", 0.002, 0.8981, 0.3667], ["H", "2i", 0.1154, 0.5989, 0.9388], ["H", "2i", 0.159, 0.3158, 0.8942], ["H", "2i", 0.2552, 0.0305, 0.8768], ["H", "2i", 0.3725, 0.1729, 0.4858], ["H", "2i", 0.3668, 0.7296, 0.7457], ["H", "2i", 0.452, 0.932, 0.2147], ["H", "2i", 0.437, 0.6804, 0.234], ["H", "2i", 0.4442, 0.393, 0.1052], ["Cu", "2i", 0.1072, 0.2481, 0.2497], ["C", "2i", 0.0178, 0.7751, 0.3434], ["C", "2i", 0.0477, 0.4991, 0.8284], ["C", "2i", 0.0729, 0.344, 0.802], ["C", "2i", 0.1332, 0.7385, 0.4588], ["C", "2i", 0.1527, 0.5797, 0.4253], ["C", "2i", 0.2362, 0.8794, 0.6098], ["C", "2i", 0.2678, 0.5193, 0.533], ["C", "2i", 0.3742, 0.2955, 0.5484], ["C", "2i", 0.3687, 0.6071, 0.6888], ["C", "2i", 0.48, 0.3785, 0.7037], ["C", "2i", 0.4761, 0.5361, 0.7741], ["P", "2i", 0.2119, 0.9633, 0.0768], ["O", "2i", 0.0345, 0.8311, 0.9676], ["O", "2i", 0.1488, 0.912, 0.6998], ["O", "2i", 0.2074, 0.0703, 0.2273], ["O", "2i", 0.2975, 0.0868, 0.9924], ["O", "2i", 0.3408, 0.8619, 0.1208], ["O", "2i", 0.3974, 0.9556, 0.6298]], "relaxed_in": "r²SCAN+rVV10", "before_relaxation": {"source": "a measured one from the Crystallography Open Database", "space_group": "P-1", "cell": {"a": 8.239, "b": 8.805, "c": 9.558, "alpha": 104.64, "beta": 106, "gamma": 102.84}, "sites": [["N", "2i", 0.0566, 0.4635, 0.281], ["N", "2i", 0.2631, 0.3617, 0.4619], ["H", "2i", 0.0065, 0.877, 0.3614], ["H", "2i", 0.1139, 0.5775, 0.9236], ["H", "2i", 0.1487, 0.3205, 0.8775], ["H", "2i", 0.307, 0.054, 0.912], ["H", "2i", 0.3631, 0.1858, 0.4996], ["H", "2i", 0.3672, 0.7112, 0.7275], ["H", "2i", 0.436, 0.936, 0.202], ["H", "2i", 0.4492, 0.6686, 0.2512], ["H", "2i", 0.4533, 0.4073, 0.1312], ["Cu", "2i", 0.0978, 0.2448, 0.2458], ["C", "2i", 0.0188, 0.7719, 0.3417], ["C", "2i", 0.0511, 0.4976, 0.8267], ["C", "2i", 0.0728, 0.3444, 0.8001], ["C", "2i", 0.1314, 0.7348, 0.4585], ["C", "2i", 0.1484, 0.5756, 0.4243], ["C", "2i", 0.2285, 0.8725, 0.6098], ["C", "2i", 0.2626, 0.5161, 0.5287], ["C", "2i", 0.3664, 0.2937, 0.5451], ["C", "2i", 0.3685, 0.6051, 0.6818], ["C", "2i", 0.4764, 0.3791, 0.6953], ["C", "2i", 0.4759, 0.5349, 0.7659], ["P", "2i", 0.2149, 0.9623, 0.0801], ["O", "2i", 0.0466, 0.832, 0.9679], ["O", "2i", 0.1504, 0.8968, 0.704], ["O", "2i", 0.2026, 0.0706, 0.2241], ["O", "2i", 0.2935, 0.0783, 0.9991], ["O", "2i", 0.3461, 0.8656, 0.128], ["O", "2i", 0.3817, 0.9549, 0.6295]]}}, "values": {"formation_energy_eV_per_atom": -0.531, "energy_above_hull_meV_per_atom": 196, "cohesive_energy_eV_per_atom": 5.2, "band_gap_eV": 1.91, "gap_is_direct": false, "least_direct_gap_eV": 2.18, "density_g_per_cm3": 2.06, "volume_Å3_per_atom": 9.69, "magnetic_order": "ferromagnetic", "kind_of_order_is_decided_in_this_method": false, "net_moment_μB_per_formula_unit": 1.0, "covalent_groups_of_non_metals_per_formula_unit": {"C11H7N2O2": 1, "H2PO4": 1}, "dimensions_of_bonding": 1, "is_polar": false, "nearest_neighbours_Å": {"H–O": 1.0, "H–C": 1.08, "C–O": 1.25, "N–C": 1.33, "C–C": 1.38, "P–O": 1.51, "Cu–O": 1.92}, "neighbours": {"N1 and N2": "2 C at 1.33 to 1.35 Å (121° apart) and 1 Cu at 1.98 Å", "H1, H2, H3, H5, H6, H8 and H9": "1 C at 1.08 Å", "H4 and H7": "1 O at 1.00 to 1.01 Å, facing 1 O at 1.55 to 1.60 Å (O–H···O 166 to 172°)", "Cu": "3 O (2 at 1.92 and 1 at 2.39 Å) and 2 N at 1.98 Å [CuO₃N₂ square pyramid]", "C1, C3, C9, C10 and C11": "1 H at 1.08 Å and 2 C at 1.38 to 1.39 Å (C–C–C 118 to 120°)", "C2 and C8": "1 H at 1.08 Å, 1 N at 1.33 Å and 1 C at 1.39 Å (N–C–C 122°)", "C4": "3 C (1 at 1.39, 1 at 1.40 and 1 at 1.50 Å)", "C5 and C7": "1 N at 1.35 Å and 2 C at 1.39 to 1.48 Å", "C6": "2 O at 1.25 and 1.26 Å (127° apart) and 1 C at 1.50 Å", "P": "4 O at 1.51 to 1.58 Å", "O1 and O3": "1 P at 1.51 to 1.52 Å and 1 Cu at 1.92 Å (P–O–Cu 127 to 139°)", "O2": "1 C at 1.26 Å and 1 Cu at 2.39 Å (C–O–Cu 135°)", "O4 and O5": "1 H at 1.00 to 1.01 Å and 1 P at 1.57 to 1.58 Å", "O6": "1 C at 1.25 Å"}, "lowest_mixture_of_other_formulas": [{"formula": "NH4H2PO4", "space_group": "Fdd2", "share_of_atoms": 0.4, "formation_energy_eV_per_atom": -1.296, "structure_is_from": "the Materials Project"}, {"formula": "C", "share_of_atoms": 0.333}, {"formula": "NH4HCO3", "space_group": "Pccn", "share_of_atoms": 0.167, "formation_energy_eV_per_atom": -0.965, "structure_is_from": "the Materials Project"}, {"formula": "C3H3O3N3", "space_group": "C2/c", "share_of_atoms": 0.067, "formation_energy_eV_per_atom": -0.711, "structure_is_from": "the Materials Project"}, {"formula": "Cu", "share_of_atoms": 0.033}], "energy_above_that_mixture_meV_per_atom": 196}, "measured": ["Measured at 275 K: a = 8.239 Å, b = 8.805 Å, c = 9.558 Å, α = 104.64°, β = 106.00° and γ = 102.84° (Inorganic Chemistry, 2008; COD 4304007). The relaxed volume is 5.1% smaller. In the measured cell, the relaxed fractional coordinates put every atom but H within 0.16 Å of its measured place, and every H within 0.43 Å. A measured place of H is often rough, above all where it was found with X-rays, which hardly see H and put it too near the atom that it is bonded to."], "notes_on_the_results": {"notes": ["DFT reaches this structure both by itself and after a learned potential has taken the relaxation's first steps. No distortion of lower symmetry was looked for, except any that an order of spins or orbitals brings, so the crystal may be unstable against one.", "The lowest orders that were compared lie within 1 meV per magnetic atom of each other, so in this method the crystal would order only below about 10 K, if at all, unless other pairs of spins couple more strongly.", "Its volume ends 5% smaller than in the measured structure from which it began. The calculation leaves out thermal and zero-point expansion.", "Through its 2 N and 3 O, Cu shares corners with 2 P. Through its 4 O, P shares corners with 2 Cu. That count leaves out C.", "The strongest bonds, judged by their lengths, form chains, and the shortest contact between those is H–O at 1.55 Å. Between atoms other than H it is O–O at 2.55 Å.", "The magnetic order is undecided, since the lowest states are too close to rank with confidence.", "The gap depends on the order: in r²SCAN+rVV10 and on the same k-points, another state, with opposed spins and no net moment, has a gap that is 0.07 eV wider.", "The band gap runs from the top of the valence bands at Γ in the majority spin to the bottom of the conduction bands at the zone-boundary point k = (0, 0.5, 0) in the other. The least direct gap within one spin lies at the zone-boundary point k = (0.5, 0, −0.5). Here k is in the reciprocal axes of the conventional cell."]}, "run_times": {"relaxation_and_ground_state": ["The learned potential PET-MAD, first guess at the structure, which DFT may not use (60 atoms): 24 s on 4 vCPUs (Intel Xeon).", "r²SCAN+rVV10 single point, 25 runs: from 9 s (60 atoms, 18 k-points, light settings) to 26 s (60 atoms, 18 k-points, spin-polarised) on 16 vCPUs, summing to 7.6 min.", "r²SCAN+rVV10 relaxation, 5 runs (60 atoms, spin-polarised): from 51 s (12 k-points, 10 steps) to 2.0 min (80 k-points, 3 steps) on 16 vCPUs (AMD EPYC), summing to 6.6 min.", "r²SCAN+rVV10 single point with band energies, 3 runs (60 atoms, 80 k-points, spin-polarised): from 54 s (bands at 15 k-points) to 1.9 min (bands at 97 k-points) on 16 vCPUs (AMD EPYC), summing to 4.0 min.", "Together these used 4.9 vCPU-hours."]}}